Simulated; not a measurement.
{"formula": "CaPd2Au", "space_group": "P4/mmm", "property": "electric field gradients and quadrupole couplings", "method": {"name": "r²SCAN", "program": "our DFT code", "known_error": "These runs use's own PAW data, which differ from the ground state's."}, "notes": ["The gradients are for atoms at rest. Vzz is the tensor's principal value of largest size. A coupling is the size of eQVzz/h, for the isotope's tabulated quadrupole moment Q (Stone, IAEA, INDC(NDS)-0833, 2021).", "Spin–orbit coupling is left out, which can move the gradients at and beside Au. In our tests it moved some heavy elements' by next to nothing, and Bi's in Bi₂Se₃ by over half."], "caution": "Some of these results are doubtful; see the notes after them.", "structure": {"cell": {"a": 4.214, "c": 3.975}, "sites": [["Ca", "1a", 0, 0, 0], ["Pd", "2e", 0, 0.5, 0.5], ["Au", "1c", 0.5, 0.5, 0]], "relaxed_in": "r²SCAN", "starting_structure": "a calculated one from the Open Quantum Materials Database"}, "values": {"sites": {"Ca": {"Vzz_1e21_V_per_m2": 0.23, "asymmetry": 0.0, "isotope": "43Ca", "quadrupole_coupling_size_MHz": 0.228, "highest_NQR_line_MHz": 0.049}, "Pd": {"Vzz_1e21_V_per_m2": -8.6, "asymmetry": 0.02, "isotope": "105Pd", "quadrupole_coupling_size_MHz": 137, "highest_NQR_line_MHz": 41.2}, "Au": {"Vzz_1e21_V_per_m2": -18.8, "asymmetry": 0.0, "Vzz_axis": "along c", "isotope": "197Au", "quadrupole_coupling_size_MHz": 248, "highest_NQR_line_MHz": 124}}}, "ground_state": {"method": "r²SCAN", "program": "our DFT code", "energy_above_hull_meV_per_atom": 8, "magnetic_order": "none"}, "notes_on_the_results": {"notes": ["By Löwdin's projections in our DFT code, Au's d orbitals hold 9.69 electrons, and dxy + dx²−y² − (dxz + dyz)/2 − dz² is −0.01, with z along the axis of Vzz. These counts move charge from anions to cations, so they compare only between sites with like neighbours, and to about 0.03 electron. A positive imbalance makes Vzz more positive, but uneven p orbitals, which aren't counted, often outweigh it.", "The gradient at Pd is what is left of large parts that cancel. In our repeats of gradients over 0.3 × 10²¹ V/m² that passed our other checks, our DFT code's and VASP's sizes differed by over a quarter at 3 of 36 sites of Pd.", "The gradient at Au is less sure than the known error says. Those of linear gold(I) were 11 to 38% too small, and those of square-planar gold(III) up to 1.9 mm/s off, most of all where the measured one is near zero.", "At Ca and Pd, a coarser mesh of k-points may change the gradient by up to a quarter, or by 0.04 × 10²¹ V/m² where it is small.", "The remaining notes are on the crystal's structure and ground state.", "The crystal lies 8 meV per atom above another structure of this formula, one built by analogy with a form of SrPd₂Au, in space group R-3m."]}, "run_times": {"this_property": ["Our DFT code, r²SCAN single point with electric field gradients (4 atoms, 13,718 k-points): 2.4 min on 4 vCPUs (Intel Xeon).", "Our DFT code, r²SCAN single point with electric field gradients on a coarser k-mesh as a check (4 atoms, 5,488 k-points): 60 s on 4 vCPUs (Intel Xeon).", "Our DFT code, r²SCAN single point (4 atoms, 2,904 k-points): 18 s on 4 vCPUs (AMD EPYC).", "Together these used 15 vCPU-minutes."]}}